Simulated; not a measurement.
{"formula": "BaSrSn", "space_group": "Pnma", "property": "refractive index and optical absorption", "method": {"name": "r²SCAN by independent particles, moved to HSE06's gap, without excitons, local fields, phonons or spin–orbit coupling", "program": "dft", "known_error": "In our tests on 54 crystals with direct gaps over 1.2 eV, it missed the refractive index measured below the gap by 3% on average, while Abbe numbers were about a quarter too high, and absorption near the edge was often only half the measured."}, "caution": "The crystal's structure or ground state is in some doubt; see the notes after the results.", "values": {"refractive_index_at_long_wavelengths": 3.78, "electronic_permittivity": 14.3, "refractive_index_at_589_nm": 3.58, "refractive_index_at_589_nm_by_polarisation": {"along a": 3.38, "along b": 3.15, "along c": 4.18}, "birefringence_at_long_wavelengths": 0.186, "birefringence_at_589_nm": 1.032, "abbe_number": null, "onset_of_direct_absorption_at_1_per_μm_eV": 0.48, "onset_above_band_gap_eV": 0.03, "onset_of_direct_absorption_at_10_per_μm_eV": 1.36, "direct_absorption_at_589_nm_per_μm": 49, "efficiency_of_an_ideal_solar_cell_0.5_μm_thick_by_direct_absorption_percent": 12.0}, "structure": {"cell": {"a": 8.955, "b": 5.484, "c": 10.153}, "sites": [["Ba", "4c", 0.0228, 0.25, 0.1797], ["Sr", "4c", 0.1474, 0.25, 0.5754], ["Sn", "4c", 0.2643, 0.25, 0.8944]], "relaxed_in": "r²SCAN", "starting_structure": "a calculated one from the Alexandria database"}, "ground_state": {"method": "r²SCAN", "program": "dft", "energy_above_hull_meV_per_atom": 0, "magnetic_order": "none"}, "notes_on_the_results": {"notes": ["Every transition is moved up by 0.14 eV, which makes the least direct gap 0.46 eV, as in HSE06. That is also its band gap.", "The transition across r²SCAN's least direct gap, at Γ, is allowed: its Kane energy 2|p|²/m is 1.50 eV, as a mean over polarisations (0.00 along a, 4.5 along b and 0.00 along c).", "Some polarisation reaches 1 per μm at 0.46 eV, and at 1.13 eV all of them do, a spread of 0.68 eV. By axis, it is first reached at 0.83 eV along a, 0.46 eV along b and 1.13 eV along c.", "Up to 7 eV, the mean ε₂, smoothed, has a peak of 18 at 1.9 eV.", "Light of 589 nm lies above the direct gap, so the index there is the real part of a complex one, which we haven't tested and which can change fast with the wavelength. The mean index doesn't rise from 656 nm to 486, where it is 3.93 and 2.68, so it has no Abbe number.", "Sunlight (AM1.5G) offers 66.8 mA/cm² above the band gap of 0.46 eV, of which a film 500 nm thick on a mirror, with no reflection at its front, absorbs 64.5. With only the radiative loss of a perfect absorber with that gap, a film's efficiency would be 12.0%.", "The onsets share the error of HSE06's gap. In our tests on 27 semiconductors to which it gave under 1 eV, HSE06 missed the measured gap by 0.2 eV on average.", "The remaining notes are on the crystal's structure and ground state.", "In r²SCAN, a gap as narrow as this crystal's is often half the real one, or less."]}, "run_times": {"this_property": ["HSE06 single point with band energies (12 atoms, 45 k-points, bands at 7 k-points): 33 s on 32 vCPUs (AMD EPYC).", "r²SCAN single point with independent-particle optics, 2 runs (12 atoms, 72 k-points): 70 s (1 k-point for the optics, 58 empty bands) and 56 min (123 empty bands) on 4 vCPUs (AMD EPYC).", "Together these used 4.1 vCPU-hours."]}}